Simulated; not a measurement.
{"formula": "Cu2CdSiS4", "space_group": "Pmn2_1", "property": "an insulator's quasiparticle gap, as photoemission measures it", "method": {"name": "G₀W₀, starting from the crystal as relaxed in r²SCAN", "program": "dft", "settings": {"start": "r²SCAN"}, "as_run": ["G₀W₀ from r²SCAN, by the DFT code, on the structure that r²SCAN relaxed in the DFT code, with the screening's full dependence on frequency and without spin–orbit coupling or phonons."], "by_quantity": ["band gap, least direct gap: G₀W₀ from r²SCAN"], "in_general": "One step of many-body perturbation theory corrects a starting functional's band edges for screened exchange and correlation. Excitons, phonons and spin–orbit coupling, which usually lower absorption edges, are left out. Started from r²SCAN it averaged 0.1 eV above 24 simple solids' measured gaps, and started from HSE06 0.3, scattering by 0.2. Those tests extrapolated the basis, where this calculation takes the DFT code's correction for it, and their errors needn't hold where compact d or f levels form a band edge. The DFT code calculates the quasiparticle levels. Our own scripts extrapolate them in k-points, apply the DFT code's correction for the incomplete basis, interpolate the corrections onto the crystal's denser bands, and for heavy atoms may estimate spin–orbit coupling from its effect in r²SCAN."}, "notes": ["G₀W₀ from r²SCAN, by the DFT code, on the structure that r²SCAN relaxed in the DFT code, with the screening's full dependence on frequency and without spin–orbit coupling or phonons."], "caution": "Some of these results are doubtful; see the notes after them.", "values": {"band_gap_by_G₀W₀_from_r²SCAN_in_eV": 2.35, "least_direct_gap_by_G₀W₀_from_r²SCAN_in_eV": 2.35, "excess_of_the_least_direct_gap_over_the_band_gap_by_G₀W₀_from_r²SCAN_in_eV": 0}, "structure": {"cell": {"a": 7.611, "b": 6.44, "c": 6.239}, "sites": [["Cu", "4b", 0.2484, 0.1752, 0], ["Cd", "2a", 0, 0.3468, 0.4969], ["Si", "2a", 0, 0.6809, 0.9934], ["S", "2a", 0, 0.359, 0.9042], ["S", "2a", 0, 0.7086, 0.3361], ["S", "4b", 0.2238, 0.8405, 0.8653]], "relaxed_in": "r²SCAN", "starting_structure": "a calculated one from the Materials Project"}, "notes_on_the_results": {"notes": ["Band gap by G₀W₀: 2.35 eV, direct, at Γ.", "In r²SCAN, G₀W₀'s two edge states lie 1.44 eV apart. With bare exact exchange in place of r²SCAN's exchange and correlation they would lie 11.0 eV apart, so screening takes back 8.6 eV. The quasiparticles' weights Z are 0.72 at the top and 0.80 at the bottom.", "Convergence: 32 k-points, with the screening and the empty bands cut off at 100 eV, give an unconverged 1.85 eV between the final edge states. Extrapolating the mesh, from 16 and 32 points, changes that by +0.01 eV. The DFT code's own correction for the incomplete basis, taken from two further runs on that finer mesh, one without it and one with it and with the program's own choice of bands and screening cutoff, changes those states' separation by +0.49 eV. The numerical error is about ±0.25 eV, mostly from the basis. That error's share from the basis isn't measured for this crystal, but is taken as 40% of the correction, and at least 0.25 eV.", "The compact d levels of Cu converge very slowly with the basis in GW, so where they form a band edge, the gap rests on the DFT code's correction for that basis, and may be off by a few tenths of an eV. Spin–orbit coupling changes r²SCAN's gap by under 0.02 eV."], "on_the_method": {"caveats": ["The compact d levels of Cu converge very slowly with the basis in GW, so where they form a band edge, the gap rests on the DFT code's correction for that basis, and may be off by a few tenths of an eV.", "The numerical error is about ±0.25 eV, mostly from the basis. That error's share from the basis isn't measured for this crystal, but is taken as 40% of the correction, and at least 0.25 eV."], "uncertainty_of_the_calculation": {"band gap": "0.25 eV"}}}, "run_times": {"this_calculation": ["G₀W₀@r²SCAN quasiparticle energies with their ground state (16 atoms, 16 k-points, 780 bands, 100 eV screening cutoff): 2.9 min on 4 vCPUs (Intel Xeon).", "G₀W₀@r²SCAN quasiparticle energies with their ground state (16 atoms, 32 k-points, 780 bands, 100 eV screening cutoff): 74 s on 16 vCPUs (AMD EPYC).", "G₀W₀@r²SCAN quasiparticle energies without the basis correction, with their ground state (16 atoms, 32 k-points, 780 bands, 100 eV screening cutoff): 2.0 min on 16 vCPUs (Intel Xeon).", "G₀W₀@r²SCAN quasiparticle energies with the basis correction, with their ground state (16 atoms, 32 k-points, 483 bands, 100 eV screening cutoff): 1.7 min on 16 vCPUs (Intel Xeon).", "r²SCAN single point with band energies (16 atoms, 36 k-points, bands at 7 k-points): 15 s on 4 vCPUs (AMD EPYC).", "r²SCAN+SOC single point with band energies (16 atoms, 36 k-points, with a search for the band edges over many further k-points): 29 s on 16 vCPUs (AMD EPYC).", "Together these used 99 vCPU-minutes."]}}